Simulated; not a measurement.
{"formula": "CsFeScS3", "space_group": "Cmcm", "property": "effective masses", "method": {"name": "r²SCAN without spin–orbit coupling or phonons, as the bare bands' conductivity masses, averaged over each edge's carriers at 300 K", "program": "The DFT code and BoltzTraP2 26.3.1", "known_error": "Our tests don't cover masses that fail their checks, or that are from a gap under 0.1 eV."}, "notes": ["Carrier masses, by BoltzTraP2 on the DFT code's bands in r²SCAN without spin–orbit coupling, whose gap is 0.06 eV. They are averaged over the carriers in all of a band edge's valleys at 300 K, with one relaxation time. The figures in these notes are only a guide, and aren't given as values.", "Values are capped at 50 mₑ. A heavier mass is only rough, and the interpolation's noise can make it far too light.", "The remaining notes are on the crystal's structure and ground state.", "r²SCAN's large moments can open a gap in a chalcogenide or pnictide of Fe, Co or Ni that is really a metal, as FeSe is, though a real gap may also be over twice as wide.", "r²SCAN can choose the wrong magnetic order, or give one to a crystal that really has none.", "r²SCAN puts the magnetic metals Cr, Fe and Co too low in energy beside many of their compounds, so this crystal's energy above the hull may be too high."], "caution": "Some of these results are doubtful; see the notes after them.", "values": {"electron_mass_mₑ": null, "hole_mass_mₑ": null}, "structure": {"cell": {"a": 3.85, "b": 15.614, "c": 9.977}, "sites": [["Cs", "4c", 0, 0.2576, 0.25], ["Fe", "4c", 0, 0.5291, 0.25], ["Sc", "4a", 0, 0, 0], ["S", "4c", 0, 0.9459, 0.25], ["S", "8f", 0, 0.3924, 0.5566]], "relaxed_in": "r²SCAN", "starting_structure": "a calculated one from the Open Quantum Materials Database"}, "ground_state": {"method": "r²SCAN", "program": "dft", "energy_above_hull_meV_per_atom": 22, "magnetic_order": "antiferromagnetic"}, "notes_on_the_results": {"notes": ["Electrons: 0.70 mₑ along a, 2.42 along c and 18.7 along b, with a harmonic mean of 1.58. Their density-of-states mass, with all bands and valleys, is 2.17 mₑ. At the edge's own wavevector, the next band of its spin lies 0.16 eV higher. Among the states within 0.1 eV of the edge, that vertical distance falls to about 0.04 eV.", "Holes: 0.35 mₑ along a, 0.61 along c and 500 along b, with a harmonic mean of 0.67. Their density-of-states mass, with all bands and valleys, is 1.49 mₑ. At the edge's own wavevector, the next band of its spin lies 0.81 eV lower. Among the states within 0.1 eV of the edge, that vertical distance falls to about 0.64 eV.", "The magnetic cell is twice as large as the crystal's primitive cell. That folds the bands, so the next band can be the same one, brought from another wavevector.", "With a gap under 0.1 eV the masses are unsure, since a slight error in the levels could close it, or change a light mass greatly."]}, "run_times": {"this_property": ["r²SCAN single point with band energies, 6 runs (24 atoms, 150 k-points, spin-polarised): from 70 s (bands at 32 k-points) to 3.7 min (bands at 320 k-points) on 16 vCPUs, summing to 14 min.", "BoltzTraP2, band interpolation and Boltzmann transport (24 atoms, 12 bands, 688 irreducible k-points): 22 s on 4 vCPUs (AMD EPYC).", "Together these used 3.7 vCPU-hours."]}}